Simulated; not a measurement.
{"formula": "BaPdCuGe2", "space_group": "I-4m2", "property": "electric field gradients and quadrupole couplings", "method": {"name": "r²SCAN", "program": "our DFT code", "known_error": "In our tests on 74 crystals, 83 quadrupole couplings of various elements lay typically 10% from the measured ones, and within 25% four times in five, though small ones can be far off."}, "notes": ["The gradients are for atoms at rest. Vzz is the tensor's principal value of largest size. A coupling is the size of eQVzz/h, for the isotope's tabulated quadrupole moment Q (Stone, IAEA, INDC(NDS)-0833, 2021).", "The gradient at Pd is what is left of large parts that cancel. In our repeats of gradients over 0.3 × 10²¹ V/m² that passed our other checks, our DFT code's and VASP's sizes differed by over a quarter at 3 of 36 sites of Pd and 12 of 55 of Pt."], "caution": "Some of these results are doubtful; see the notes after them.", "values": {"sites": {"Ba": {"Vzz_1e21_V_per_m2": -3.36, "asymmetry": 0.0, "isotope": "137Ba", "quadrupole_coupling_size_MHz": 19.2, "highest_NQR_line_MHz": 9.58}, "Pd": {"Vzz_1e21_V_per_m2": 3.08, "asymmetry": 0.0, "isotope": "105Pd", "quadrupole_coupling_size_MHz": 49.1, "highest_NQR_line_MHz": 14.7}, "Cu": {"Vzz_1e21_V_per_m2": 0.9, "asymmetry": 0.0, "Vzz_axis": "along c", "isotope": "63Cu", "quadrupole_coupling_size_MHz": 4.8, "highest_NQR_line_MHz": 2.4}, "Ge": {"Vzz_1e21_V_per_m2": 9.72, "asymmetry": 0.04, "isotope": "73Ge", "quadrupole_coupling_size_MHz": 46.0, "highest_NQR_line_MHz": 7.67}}}, "structure": {"cell": {"a": 4.404, "c": 10.98}, "sites": [["Ba", "2a", 0, 0, 0], ["Pd", "2c", 0, 0.5, 0.25], ["Cu", "2d", 0, 0.5, 0.75], ["Ge", "4e", 0, 0, 0.3576]], "relaxed_in": "r²SCAN", "starting_structure": "a calculated one from the Alexandria database"}, "ground_state": {"method": "r²SCAN", "program": "our DFT code", "energy_above_hull_meV_per_atom": 51, "magnetic_order": "none"}, "notes_on_the_results": {"notes": ["At Cu, a coarser mesh of k-points changes the gradient by 5%.", "By Löwdin's projections, Cu's d orbitals hold 9.69 electrons, and dxy + dx²−y² − (dxz + dyz)/2 − dz² is −0.02, with z along the axis of Vzz. These counts move charge from anions to cations, so they compare only between sites with like neighbours, and to about 0.03 electron. A positive imbalance makes Vzz more positive, but uneven p orbitals, which aren't counted, often outweigh it.", "At Ba, Pd and Ge, a coarser mesh of k-points may change the gradient by up to a quarter, or by 0.04 × 10²¹ V/m² where it is small."]}, "run_times": {"this_property": ["Our DFT code, r²SCAN single point with electric field gradients, 2 runs (5 atoms): 27 s (1,600 k-points) and 78 s (4,000 k-points) on 4 vCPUs (AMD EPYC).", "Our DFT code, r²SCAN single point (5 atoms, 864 k-points): 31 s on 4 vCPUs (AMD EPYC).", "Together these used 9.1 vCPU-minutes."]}}